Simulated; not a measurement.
{"subject": "InP with Mn on 3.12% of the In sites (6.1×10²⁰ cm⁻³)", "series": ["Dopants on 3.12% of the In sites of InP (6.1×10²⁰ cm⁻³)", "Mn on In in InP"], "host": {"name": "InP", "space_group": "F-43m", "conventional_vectors_ang": {"a": [5.886, 0.0, 0.0], "b": [0.0, 5.886, 0.0], "c": [0.0, 0.0, 5.886]}, "about": "Its lattice was relaxed beforehand in our DFT code, with r²SCAN+rVV10.", "conduction_edge_at": "Γ", "valence_edge_at": "Γ"}, "cell": {"about": "One neutral dopant in a periodic cell with the undoped lattice, so the dopants form an ordered array, all of them substitutional, with no pairs, clusters or compensating defects. It doesn't show whether so much can be dissolved, or how much of it would be active in a real sample. In particular, one neutral dopant can't form a negative DX centre by taking another's electron.", "formula": "In31P32Mn", "nearest_dopants_apart_ang": 11.8, "vectors_ang": [[11.771, 0.0, 0.0], [0.0, 11.771, 0.0], [0.0, 0.0, 11.771]]}, "structure": {"method": "r²SCAN in VASP 6.6.1 (our patched build), on a k-mesh of 3×3×3, through Γ, with our own optimiser. PBEsol first relaxed 7 starts with no symmetry in a cell of 64 atoms: the dopant on its site, with its neighbours moved out or in, with a bond broken in either of two ways, and shaken. r²SCAN then relaxed the lowest few there, each with the symmetry that it nearly had, and the best once more with no symmetry and a bond stretched. That search was repeated in a cell of 32 atoms, where free electrons cost more, and its best form, if new, was tried too. A form with less symmetry is taken only if it's lower by about 0.03 eV. In r²SCAN, a dopant whose valence differs from the replaced atom's began with a moment, and unless one is given lost it, or was lower without it. A hybrid's own relaxation, which wasn't run, might trap a carrier that this leaves free.", "known_error": "The search can miss a lower form for a dopant with two or more spare electrons. ", "site": "In site, beside 4 P", "point_group": "-43m", "keeps_the_site's_symmetry": true, "dopant's_move_ang": 0.0, "bonds_ang": ["P 2.427", "P 2.427", "P 2.427", "P 2.427"], "moment_bohr_magnetons": 4.0, "the_replaced_atom's_bonds_ang": ["P 2.549", "P 2.549", "P 2.549", "P 2.549"], "atoms_near_the_dopant_ang": ["Mn 0.000 0.000 0.000", "P 1.401 1.401 1.401", "P 1.401 -1.401 -1.401", "P -1.401 1.401 -1.401", "P -1.401 -1.401 1.401", "In 0.012 2.915 2.915", "In -0.012 2.915 -2.915", "In -0.012 -2.915 2.915", "In 0.012 -2.915 -2.915", "In 2.915 0.012 2.915", "In 2.915 -0.012 -2.915", "In 2.915 2.915 0.012", "In 2.915 -2.915 -0.012", "In -2.915 -0.012 2.915", "In -2.915 0.012 -2.915", "In -2.915 2.915 -0.012", "In -2.915 -2.915 0.012"], "other_forms": [{"energy_over_it_eV": 1.48, "site": "In site, beside 4 P", "point_group": "-43m", "keeps_the_site's_symmetry": true, "dopant's_move_ang": 0.0, "bonds_ang": ["P 2.252", "P 2.252", "P 2.252", "P 2.252"]}]}, "lattice_strain": {"method": "r²SCAN in VASP 6.6.1 (our patched build): the doped cell's stress, less the undoped cell's and corrected for the plane waves' cutoff and the forces left on its atoms, over the host's stiffness. This is the strain that would free the cell, to first order, averaged over the dopant's orientations. It includes the free carriers' own effect. The bands below are at the undoped lattice, and the gap's further change is the undoped host's under this strain, in r²SCAN.", "known_error": "Against measured lattices, for 17 dopants in Si, Ge, diamond, GaAs, GaSb and two oxides, the median error in the strain over the dopants' density was 0.25 Å³, or 9%, with every sign right, which passed our check. In those oxides, Nb's in SrTiO₃ was 1% too large, and Sn's in In₂O₃ 37% too small. It has no layered host.", "mean_linear_strain_percent": -0.201, "linear_strain_over_the_dopants'_density_ang3": -3.28, "gap's_further_change_eV": 0.035}, "bands": {"method": "Each method is a self-consistent run in VASP 6.6.1 (our patched build) on the structure above, with a Gaussian smearing of 0.08 eV and no spin–orbit coupling. Our own script unfolds its orbitals by projecting them on the host's Bloch states. A doped cell's band edge is where most of the weight of the host's edge state has gone, so the dopant's own states may lie in the gap beyond it. Where the dopant splits degenerate states, an edge or valley is the mean of those that fold onto one k-point of the cell. Changes are from the same cell with no dopant, and an edge's own shift is against the mean potential at the cores of the host's atoms beyond the dopant's neighbours. A share on an atom is that of the weight within all the atoms' spheres. Carriers count as free where over half of their orbital (or 35%, if that gives a whole number of them) lies on the host's few states nearest the edge, or nearly all on its nearest dozen, and the edge itself holds some. Two filled orbitals that share one such state evenly count as one. The plane waves reach 430 eV, with the PAW files In_d_GW, Mn_pv and P_GW. The undoped host's Fermi surface for that many carriers comes from fine k-meshes of its primitive cell, in the same method, at 0 K, and gives the rigid bands' values. The unfolded band's shift and slope at 4 pairs of k-points then give the values with the dopant, and those with the same carriers in a uniform background in its place. Those points lie away from the array's Bragg planes, on HSE06's surface for the nearest of 0.5, 1, 2 or 3 carriers in the cell. An ordered array also slows an orbital just by mixing in the host's states that it folds nearby, as a random alloy wouldn't. So the slope is divided by that which the same mixture of up to 14 of the nearest would have in the rigid bands. The Fermi level and the edges keep the array's repulsion between those states, except among nearly level ones, whose mean is taken. The optical mass is ne²/ε₀ωp², with ωp unscreened, so a measured plasma edge lies lower by about √ε∞. It has no enhancement by phonons. None of these functionals has the carriers' dynamical screening, which narrows a real doped crystal's gap, and only the hybrid has part of their exchange. The absorption edge is the lowest vertical transition that the carriers don't block, whether or not it's allowed, with no excitons or band tails. The band that holds no carriers is taken to shift as its edge does. The array folds host states near the valence edge onto each other, and the dopant's self-consistent potential mixes them. The scattering potential is the root-mean-square matrix element between those that first become nearly level, about 0.23 eV from the edge and 0.53 Å⁻¹ apart, times the cell's volume. Where a second band is nearly level at the same wavevector, the mean includes the element with it too, which may be zero by symmetry. In the Born approximation the rate of scattering between them goes as its square. It isn't a mobility, and says nothing of scattering between other states. It's left out where the dopant mixes them strongly with further levels. Levels are from the doped cell's valence edge, and their ranges are over the k-points that were run. The dopant's own are the states with over a quarter of their weight on it, within the energies that were looked at.", "known_error": "The masses missed our check against measured plasma energies: for 10 pairs of host and dopant, HSE06's median error was 32%, and the meta-GGAs' 19 to 34%. In HSE06, Mo in In₂O₃ got no mass, and counts as a miss. P in Ge was within 1%, Sn in In₂O₃ about 10% too light, C in GaAs 45% too heavy, and Nb in SrTiO₃ 65% too light. Two labs' masses for Al in ZnO themselves differ by a factor of 1.8. The rise of the absorption edge, or of the Fermi level over the valence edge, missed our check: for 10 donors in oxides and GaN, HSE06's was always above the measured one, by a median of 0.24 eV, or 82%, and the meta-GGAs' by 0.23 to 0.29 eV. It had the right order in 39 of the 41 pairs of one lab's samples that differ by over 0.05 eV. The gap's narrowing by carriers missed our check: for Si in β-Ga₂O₃ and Zn in GaAs, HSE06 gave only about 12% of that inferred from measurements, and the meta-GGAs about 5%. Which of a dopant's carriers are bound, and its own levels, weren't checked against measurements, and one dopant in a cell can't be a mixture of charge states. Mo on 6.25% of In₂O₃'s In sites has no free electrons here in HSE06, though measured Mo-doped films have 2 to 5×10²⁰ cm⁻³. In our tests on F in ZnO and Al in Si, a cutoff of 620 eV with finer grids moved the meta-GGAs' change of gap, Fermi level and mass by at most 1%. For Al in 54 atoms of Si, a finer k-mesh moved HSE06's by 3%, 1% and under 1%. The array's shape matters. For 147 dopants in two shapes of cell, scaled to one concentration, r²SCAN's change of gap differed by a median of 0.012 eV (28% of it), and for one in ten by over 0.04 eV, or more than its own size. Between two shapes of cell, for 120 donors and acceptors in r²SCAN, the dopant's effect on the Fermi level differed by a median of 0.006 eV (2% of its depth), and for one in ten by over 0.04 eV (9%). Its effect on the mass differed by under 4% of the mass for nine in ten. ", "r²SCAN, a meta-GGA": {"k_mesh": "6×6×6, shifted off Γ", "spin": "It was started with a moment, and the array's moments are all parallel. An edge's level is the two spins' mean.", "outcome": "Each dopant gives 1 free hole to the host's valence band, or 6.1×10²⁰ cm⁻³.", "moment_bohr_magnetons": {"cell": 4.0, "in_the_dopant's_sphere": 4.04, "in_its_neighbours'": -0.18}, "gap_change_eV": -0.014, "conduction_edge": {"shift_eV": 0.066, "weight_kept_percent": 98, "on_the_dopant_percent": 0.4, "minority_spin_over_majority_eV": 0.012}, "valence_edge": {"shift_eV": 0.08, "weight_kept_percent": 81, "on_the_dopant_percent": 8.6, "split_in_the_majority_spin_between": [{"shift_eV": -0.453, "weight_percent": 18}, {"shift_eV": 0.231, "weight_percent": 81}], "minority_spin_over_majority_eV": -0.302}, "free_holes": {"with_the_dopant": {"fermi_level_below_the_valence_edge_eV": 0.064, "fermi_level_below_the_conduction_edge_eV": 1.132, "absorption_edge's_rise_eV": 0.143, "optical_mass_in_electron_masses": 0.57, "unscreened_plasma_energy_eV": 1.22}, "undoped_in_a_uniform_background": {"gap_change_eV": 0.012, "fermi_level_below_the_valence_edge_eV": 0.175, "absorption_edge's_rise_eV": 0.328, "optical_mass_in_electron_masses": 0.505, "unscreened_plasma_energy_eV": 1.29}, "undoped_with_rigid_bands": {"fermi_level_below_the_valence_edge_eV": 0.175, "absorption_edge's_rise_eV": 0.316, "optical_mass_in_electron_masses": 0.502, "unscreened_plasma_energy_eV": 1.3, "states_at_the_fermi_level_per_eV_cm3": 5.3e+21}, "rigid_bands'_change_with_spin_orbit_coupling": {"fermi_level's_depth_eV": 0.028, "optical_mass_percent": 8}}, "band_at_the_fermi_surface": {"slope_over_the_undoped_band's": 0.93, "at_each_pair_of_k_points": [0.96, 0.93, 0.93, 0.93], "with_only_the_seven_nearest_put_down_to_the_array": 0.88, "with_the_array's_own_slowing": 0.8, "weight_kept_percent": 78, "on_the_dopant_percent": 9.9, "mostly_in_its_shell": "d", "on_the_replaced_atom_when_undoped_percent": 0.8}, "scattering_potential_for_holes_eV_ang3": 110.0, "dopant's_own_levels": [{"shell": "d", "lies": "in the conduction band", "spin": "minority", "mean_eV": 2.06, "range_eV": [1.82, 2.83], "filled_percent": 0, "on_the_dopant_percent": 53}], "energies_looked_at_eV": [-1.2, 2.9], "notes": ["The mass with the dopant is rough, and may change much with the cell, since the band keeps only 64% of its weight at the sampled k-points."]}, "TASK, a meta-GGA made for band gaps": {"k_mesh": "6×6×6, shifted off Γ", "spin": "It was started with a moment, and the array's moments are all parallel. An edge's level is the two spins' mean.", "outcome": "Each dopant gives 1 free hole to the host's valence band, or 6.1×10²⁰ cm⁻³.", "moment_bohr_magnetons": {"cell": 4.01, "in_the_dopant's_sphere": 4.24, "in_its_neighbours'": -0.28}, "gap_change_eV": -0.015, "conduction_edge": {"shift_eV": 0.064, "weight_kept_percent": 97, "on_the_dopant_percent": 0.3, "minority_spin_over_majority_eV": 0.019}, "valence_edge": {"shift_eV": 0.078, "weight_kept_percent": 85, "on_the_dopant_percent": 6.7, "split_in_the_majority_spin_between": [{"shift_eV": -0.537, "weight_percent": 13}, {"shift_eV": 0.22, "weight_percent": 85}], "minority_spin_over_majority_eV": -0.284}, "free_holes": {"with_the_dopant": {"fermi_level_below_the_valence_edge_eV": 0.095, "fermi_level_below_the_conduction_edge_eV": 1.915, "absorption_edge's_rise_eV": 0.136, "optical_mass_in_electron_masses": 0.54, "unscreened_plasma_energy_eV": 1.25}, "undoped_in_a_uniform_background": {"gap_change_eV": 0.015, "fermi_level_below_the_valence_edge_eV": 0.182, "absorption_edge's_rise_eV": 0.329, "optical_mass_in_electron_masses": 0.492, "unscreened_plasma_energy_eV": 1.31}, "undoped_with_rigid_bands": {"fermi_level_below_the_valence_edge_eV": 0.183, "absorption_edge's_rise_eV": 0.315, "optical_mass_in_electron_masses": 0.489, "unscreened_plasma_energy_eV": 1.32, "states_at_the_fermi_level_per_eV_cm3": 5.1e+21}}, "band_at_the_fermi_surface": {"slope_over_the_undoped_band's": 0.94, "at_each_pair_of_k_points": [0.96, 0.94, 0.94, 0.94], "with_only_the_seven_nearest_put_down_to_the_array": 0.9, "with_the_array's_own_slowing": 0.84, "weight_kept_percent": 83, "on_the_dopant_percent": 7.9, "mostly_in_its_shell": "d", "on_the_replaced_atom_when_undoped_percent": 0.8}, "scattering_potential_for_holes_eV_ang3": 100.0, "dopant's_own_levels": [{"shell": "d", "lies": "in the conduction band", "spin": "minority", "mean_eV": 2.75, "range_eV": [2.52, 3.47], "filled_percent": 0, "on_the_dopant_percent": 46}], "energies_looked_at_eV": [-1.2, 3.5]}, "LAK, a meta-GGA made for gaps and bonding": {"k_mesh": "6×6×6, shifted off Γ", "spin": "It was started with a moment, and the array's moments are all parallel. An edge's level is the two spins' mean.", "outcome": "Each dopant gives 1 free hole to the host's valence band, or 6.1×10²⁰ cm⁻³.", "moment_bohr_magnetons": {"cell": 4.0, "in_the_dopant's_sphere": 4.06, "in_its_neighbours'": -0.2}, "gap_change_eV": -0.034, "conduction_edge": {"shift_eV": 0.06, "weight_kept_percent": 98, "on_the_dopant_percent": 0.4, "minority_spin_over_majority_eV": 0.005}, "valence_edge": {"shift_eV": 0.094, "weight_kept_percent": 78, "on_the_dopant_percent": 9.4, "split_in_the_majority_spin_between": [{"shift_eV": -0.41, "weight_percent": 21}, {"shift_eV": 0.251, "weight_percent": 78}], "minority_spin_over_majority_eV": -0.315}, "free_holes": {"with_the_dopant": {"fermi_level_below_the_valence_edge_eV": 0.035, "fermi_level_below_the_conduction_edge_eV": 1.606, "absorption_edge's_rise_eV": 0.126, "optical_mass_in_electron_masses": 0.622, "unscreened_plasma_energy_eV": 1.17}, "undoped_in_a_uniform_background": {"gap_change_eV": 0.009, "fermi_level_below_the_valence_edge_eV": 0.165, "absorption_edge's_rise_eV": 0.301, "optical_mass_in_electron_masses": 0.544, "unscreened_plasma_energy_eV": 1.25}, "undoped_with_rigid_bands": {"fermi_level_below_the_valence_edge_eV": 0.166, "absorption_edge's_rise_eV": 0.292, "optical_mass_in_electron_masses": 0.541, "unscreened_plasma_energy_eV": 1.25, "states_at_the_fermi_level_per_eV_cm3": 5.7e+21}}, "band_at_the_fermi_surface": {"slope_over_the_undoped_band's": 0.92, "at_each_pair_of_k_points": [0.95, 0.92, 0.92, 0.92], "with_only_the_seven_nearest_put_down_to_the_array": 0.87, "with_the_array's_own_slowing": 0.78, "weight_kept_percent": 76, "on_the_dopant_percent": 11.0, "mostly_in_its_shell": "d", "on_the_replaced_atom_when_undoped_percent": 0.8}, "scattering_potential_for_holes_eV_ang3": 120.0, "dopant's_own_levels": [{"shell": "d", "lies": "in the valence band", "spin": "majority", "mean_eV": -0.19, "range_eV": [-0.35, -0.01], "filled_percent": 93, "on_the_dopant_percent": 29}, {"shell": "d", "lies": "in the conduction band", "spin": "minority", "mean_eV": 2.35, "range_eV": [2.17, 2.54], "filled_percent": 0, "on_the_dopant_percent": 57}], "energies_looked_at_eV": [-1.2, 3.3], "notes": ["The mass with the dopant is rough, and may change much with the cell, since the band keeps only 60% of its weight at the sampled k-points."]}, "no_result": {"HSE06": "It wasn't run in this cell."}, "agreement": "The methods agree on the number of free carriers. At the undoped lattice the gap narrows in r²SCAN, TASK and LAK. Against the rigid bands', the optical mass rises in r²SCAN, TASK and LAK."}, "run_times": ["PBEsol relaxation of a doped cell in VASP, 7 runs (64 atoms): 302 to 499 s each on 16 vCPUs (AMD EPYC, Intel Xeon).", "r²SCAN relaxation of a doped cell in VASP, 5 runs (32 to 64 atoms): 692 to 6,419 s each on 32 vCPUs (AMD EPYC, Intel Xeon).", "PBEsol relaxation of a doped cell in VASP, 7 runs (32 atoms): 151 to 397 s each on 8 vCPUs (AMD EPYC, Intel Xeon).", "r²SCAN relaxation of a doped cell in VASP, 3 runs (32 atoms): 452 to 1,045 s each on 16 vCPUs (AMD EPYC, Intel Xeon).", "r²SCAN stress of the doped cell in VASP (64 atoms): 3,607 s on 32 vCPUs (Intel Xeon).", "r²SCAN stress of the undoped cell in VASP (64 atoms): 2,701 s on 32 vCPUs (AMD EPYC).", "r²SCAN bands of the doped cell in VASP (64 atoms): 2,629 s on 32 vCPUs (AMD EPYC).", "r²SCAN bands of the undoped cell in VASP (64 atoms): 1,811 s on 32 vCPUs (AMD EPYC).", "r²SCAN bands of the undoped cell with carriers in a uniform background in VASP (64 atoms): 1,707 s on 32 vCPUs (AMD EPYC).", "TASK bands of the doped cell in VASP (64 atoms): 2,906 s on 32 vCPUs (AMD EPYC).", "TASK bands of the undoped cell in VASP (64 atoms): 1,459 s on 32 vCPUs (AMD EPYC).", "TASK bands of the undoped cell with carriers in a uniform background in VASP (64 atoms): 1,661 s on 32 vCPUs (AMD EPYC).", "LAK bands of the doped cell in VASP (64 atoms): 2,691 s on 32 vCPUs (AMD EPYC).", "LAK bands of the undoped cell in VASP (64 atoms): 1,492 s on 32 vCPUs (AMD EPYC).", "LAK bands of the undoped cell with carriers in a uniform background in VASP (64 atoms): 1,437 s on 32 vCPUs (AMD EPYC)."]}